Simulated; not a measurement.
{"formula": "YbCuW2O8", "space_group": "P2/c", "property": "Bader charges", "method": {"name": "r²SCAN, with Bader's analysis of the density", "program": "our DFT code", "known_error": "In our tests on over 100 crystals, our DFT code's and VASP's mean charges of an element differed by 0.01 e in the median, and by about 0.3 e at most, in perchlorates, where our DFT code's match a calculation with all the electrons."}, "notes": ["Sites are numbered by element in the order of the structure's list, and are given only where an element's atoms differ by 0.05 e or more.", "A Bader charge is not an oxidation state: in a salt it's usually smaller, and in an alloy it also counts how the atoms share the space.", "Our own script averages the atoms' charges, and gives any maximum of the density on a bond between two like atoms of a non-metal or metalloid to those atoms.", "Electrons between the atoms, as in an electride, count as an atom's unless the density has a maximum there.", "The values leave out spin–orbit coupling.", "The remaining notes are on the crystal's structure and ground state.", "r²SCAN binds trivalent Yb too weakly, by about 0.6 eV for each Yb atom beyond its usual error, and divalent YbCl₂ by 0.4, in our tests against measurement. It also puts Yb's filled 4f levels too high, which narrows the gap of a compound of divalent Yb or closes it.", "r²SCAN can give a metal moments that are too large, or that the real one lacks, and can choose the wrong order."], "caution": "The crystal's structure or ground state is in some doubt; see the notes after the results.", "values": {"mean_charges_e": {"Yb": 2.11, "Cu": 1.05, "W": 3.08, "O": -1.16}, "charges_of_unlike_sites_e": {"O1": -1.17, "O2": -1.11, "O3": -1.13, "O4": -1.24}, "mean_basin_volumes_Å3": {"Yb": 12.8, "Cu": 10.8, "W": 9.1, "O": 13.0}}, "structure": {"cell": {"a": 4.956, "b": 5.938, "c": 10.873, "beta": 114.53}, "sites": [["Yb", "2e", 0, 0.1738, 0.25], ["Cu", "2f", 0.5, 0.7785, 0.25], ["W", "4g", 0.2391, 0.3246, 0.9868], ["O", "4g", 0.1567, 0.4103, 0.61], ["O", "4g", 0.2169, 0.1326, 0.1084], ["O", "4g", 0.2767, 0.1421, 0.8623], ["O", "4g", 0.345, 0.3898, 0.4033]], "relaxed_in": "r²SCAN", "starting_structure": "a measured one from the Crystallography Open Database"}, "ground_state": {"method": "r²SCAN", "program": "our DFT code", "energy_above_hull_meV_per_atom": 0, "magnetic_order": "ferromagnetic", "kind_of_order_is_decided_in_this_method": false}, "notes_on_the_results": {"notes": ["The remaining notes are on the crystal's structure and ground state.", "The magnetic order is undecided, since the lowest states are too close to rank with confidence.", "The ground state's Fermi level lies about 0.2 eV below a gap of about 1.3 eV, with 2 holes between them for every 24 atoms.", "With an open 4f shell on Yb, the crystal may really have a gap: in our tests r²SCAN left none in NaYbS₂, to which HSE06 gave 2.2 eV."]}, "run_times": {"this_property": ["Our DFT code, r²SCAN single point with Bader charges (24 atoms, 384 k-points, spin-polarised): 5.9 min on 16 vCPUs (AMD EPYC)."]}}